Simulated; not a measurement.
{"formula": "CuInP2Se6", "space_group": "P-31c", "property": "barrier to an ion's migration", "of": {"ion": "Cu", "charge": 1, "mechanism": "vacancy", "path": "the easiest"}, "method": {"name": "a search for hops in the learned potential PET-MAD, which gave no path to be calculated in r²SCAN+rVV10", "program": "UPET 0.3.1 and ASE 3.30", "known_error": "For vacancies of singly charged cations in eleven crystals in our tests, plain r²SCAN missed measured barriers by 0.1 eV on average, and at worst by 0.3 eV."}, "notes": ["Within one search, any second potential only recalculates the energies, with no atom moved, and its figures aren't given here.", "The remaining notes are on the crystal's structure and ground state.", "A real form can lie above another if it is made at high pressure or temperature. DFT can also misrank two forms, as r²SCAN puts rutile above anatase, and hcp Co above bcc.", "r²SCAN+rVV10 puts Cu's and Ag's filled d levels too high, so such a compound's gap is typically 0.6 to 1.1 eV too narrow, and can close."], "caution": "The crystal's structure or ground state is in some doubt; see the notes after the results.", "structure": {"cell": {"a": 6.369, "c": 13.322}, "sites": [["Cu", "2c", "1/3", "2/3", 0.25], ["In", "2a", 0, 0, 0.25], ["P", "4f", "1/3", "2/3", 0.6657], ["Se", "12i", 0.0064, 0.3474, 0.1225]], "relaxed_in": "r²SCAN+rVV10", "starting_structure": "a calculated one from the Materials Project"}, "values": {"barrier_eV": null}, "ground_state": {"method": "r²SCAN+rVV10", "program": "dft", "energy_above_hull_meV_per_atom": 13, "magnetic_order": "none"}, "notes_on_the_results": {"notes": ["No barrier is given, since the perfect crystal is unstable in the learned potential PET-MAD: relaxed from small random shifts, its atoms end up to 0.7 Å from their sites, and its energy falls by 5 meV per atom, which is too far for the search to follow hops between those sites. That rests on structures that the potential relaxed and DFT didn't.", "The remaining notes are on the crystal's structure and ground state.", "The crystal lies 13 meV per atom above another structure of this formula, one from our own calculations in space group P31c."]}, "run_times": {"this_property": ["The learned potential PET-MAD, relaxations and nudged elastic bands for a vacancy's hops, unfinished (59 atoms): 26 s on 16 vCPUs (AMD EPYC)."]}}